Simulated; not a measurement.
{"formula": "RhAs3", "space_group": "Im-3", "property": "surface energy and work function", "of": {"face": "(1 0 0)", "termination": "half a plane of As, with As at 1.26 Å and Rh at 2.12 Å beneath it as cut"}, "method": {"name": "r²SCAN on a slab", "program": "dft", "known_error": "In our r²SCAN tests, work functions were 0.2 eV too low on average and up to 0.7 (37 faces of 16 crystals), and five elements' mean surface energies within 21% of measurement; compounds' are untested."}, "notes": ["The surface stress is rough: in our test on one face of a metal, it went from 0.8 to 1.9 N/m with the mesh and the thickness.", "The cut leaves half of one plane on each side, and a face that ends in a whole plane can have very different values.", "The cut breaks 8.3 As–As (2.48 to 2.58 Å) and 5.5 Rh–As (2.45 Å) bonds per nm², for the two new faces together.", "The slab is bare and stoichiometric. A learned potential (PET-OMat) chose its cut and starting positions, from which r²SCAN relaxed it. A reconstruction may have been missed, and no other thickness was tried."], "caution": "Some of these results are doubtful; see the notes after them.", "structure": {"cell": {"a": 8.499}, "sites": [["Rh", "8c", 0.25, 0.25, 0.25], ["As", "24g", 0, 0.1457, 0.3485]], "relaxed_in": "r²SCAN", "starting_structure": "a measured one from the Crystallography Open Database", "slab": {"atoms": 48, "thickness_A": 12.7, "surface_cell": {"a": 8.5, "b": 8.5, "gamma": 90.0}}}, "values": {"surface_energy_J_per_m2": 1.25, "work_function_eV": 5.13, "tensile_surface_stress_averaged_over_directions_N_per_m": 1.0, "outer_atoms_move_out_from_slab_middle_A": {"As": -0.62}}, "ground_state": {"method": "r²SCAN", "program": "dft", "energy_above_hull_meV_per_atom": 0, "magnetic_order": "none"}, "notes_on_the_results": {"notes": ["Relaxing forms new Rh–As bonds of 2.71 Å in place of severed ones.", "It moves As atoms by up to 1.4 Å, so the values are of a face that has rearranged, and may no longer end as it was cut.", "Another cut of this face gives 1.12 J/m², as the mean of its two sides.", "The remaining notes are on the crystal's structure and ground state.", "The ground state's bands, in r²SCAN, touch or overlap only slightly, and that functional can close a real gap."]}, "run_times": {"this_property": ["The learned potential PET-OMat, first guess at the structure, which DFT may not use (16 atoms): 13 s on 4 vCPUs (Intel Xeon).", "The learned potential PET-OMat, screening and relaxations of candidate slabs, 3 runs (at most 112 atoms): from 77 s (1 face) to 3.4 min (7 faces) on 16 vCPUs (AMD EPYC), summing to 6.0 min.", "r²SCAN relaxation in a fixed cell, 7 runs (cell with vacuum): from 52 s (32 atoms, 25 k-points, 6 steps) to 4.5 min (96 atoms, 9 k-points, 7 steps) on 16 vCPUs (AMD EPYC), summing to 16 min.", "r²SCAN single point, 12 runs: from 58 s (32 atoms, 64 k-points, cell with vacuum) to 3.0 min (64 atoms, 32 k-points, cell with vacuum) on 16 vCPUs (AMD EPYC), summing to 22 min.", "Together these used 12 vCPU-hours.", "These runs were for 7 cuts of its faces together."]}}